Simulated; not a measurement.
{"formula": "CuAt2O6", "space_group": "P2_1", "property": "orbital make-up of the electronic states", "method": {"name": "r²SCAN+U (U = 3 eV on Cu), with Löwdin's projections of the states", "program": "our DFT code", "known_error": "In our tests on eleven compounds of Cr to Ni, VASP's U, which acts on other orbitals than our DFT code's, gave the d states 1 to 9 points more of the valence edge, in one made the lowest empty state another band's, and moved the d states' centre up by up to 0.4 eV and the anion's p down by up to 0.6 in the five where those were compared, while another choice of orbitals often changes a share by 10 to 60% of itself."}, "notes": ["Our DFT code projects the states on free atoms' orbitals, made orthogonal by Löwdin's method, and our own script averages over energy, so counts and shares are approximate.", "A shell's centre is the mean energy of the middle 80% of its filled states, over all its element's atoms, and its marks are the means around their 10% and 90% points. Its count includes its share of the bonds, so a formally empty shell has one too.", "What a shell has below the lowest energy that is counted, as in the 2s bands of N, O and F, is left out, so its count can be short.", "Energies are from the valence-band top, and states are counted down to −12 eV. A shell may have gaps between its marks, so its centre is a mean and needn't be a level. Weight in a distant band can pull a mark far out, and the centre too.", "The U lowers the filled states of the shell that it acts on and raises the empty ones, so these figures depend on its size.", "The shares of the highest filled and the lowest empty state are means over any states that are degenerate with them. Those within 0.3 eV can differ, since a flatter band nearby can outweigh that state.", "The rest of the states lies in shells that aren't named, such as most elements' outer s, or in no orbital, as between the atoms. Most metals' empty p shells aren't projected on, so their neighbours' counts and shares take in part of that weight.", "These states are calculated without spin–orbit coupling, which would split At 6p.", "The remaining notes are on the crystal's structure and ground state.", "Nearly all the compounds of At from which the hull is built are copies of like elements' compounds, so a missing competing phase is likelier than usual.", "Spin–orbit coupling, left out unless a result names it, is strong in At. In our r²SCAN tests it raised four astatides' formation energies by 0.2 eV per At atom, lowered KAtF₄'s by as much, and narrowed the astatides' gaps by up to 0.9 eV.", "In our tests on ten oxides and oxychlorides of divalent Cu, the gap in r²SCAN with a U missed measured ones by 0.4 eV on average, and was from 1.0 too narrow to 0.4 too wide.", "With spin–orbit coupling a gap in r²SCAN+U is usually too narrow, so it needn't be nearer the real one than the gap without.", "r²SCAN+U can choose the wrong magnetic order, or give one to a crystal that really has none."], "caution": "The crystal's structure or ground state is in some doubt; see the notes after the results.", "values": {"filled_shells": {"Cu 3d": {"electrons_per_atom": 9.1, "centre_eV": -3.12, "lower_mark_eV": -5.2, "upper_mark_eV": -0.9}, "At 6p": {"electrons_per_atom": 2.0, "centre_eV": -5.22, "lower_mark_eV": -6.7, "upper_mark_eV": -2.4}, "O 2p": {"electrons_per_atom": 4.9, "centre_eV": -2.55, "lower_mark_eV": -5.7, "upper_mark_eV": -0.7}}, "shares_within_0.3_eV_of_the_valence_band_top_percent": {"O 2p": 72, "Cu 3d": 19, "At 6p": 2, "the rest": 7}, "shares_within_0.3_eV_of_the_conduction_band_bottom_percent": {"Cu 3d": 58, "O 2p": 22, "At 6p": 12, "the rest": 8}, "shares_of_the_highest_filled_state_percent": {"O 2p": 76, "Cu 3d": 14, "At 6p": 3, "the rest": 7}, "shares_of_the_lowest_empty_state_percent": {"Cu 3d": 55, "At 6p": 18, "O 2p": 17, "the rest": 10}}, "structure": {"cell": {"a": 5.548, "b": 4.932, "c": 9.233, "beta": 95.85}, "sites": [["Cu", "2a", 0.2177, 0, 0.245], ["At", "2a", 0.26, 0.0282, 0.8986], ["At", "2a", 0.2629, 0.5472, 0.5675], ["O", "2a", 0.0027, 0.7915, 0.6149], ["O", "2a", 0.1026, 0.3121, 0.7609], ["O", "2a", 0.1209, 0.1904, 0.0651], ["O", "2a", 0.3636, 0.8025, 0.4151], ["O", "2a", 0.4375, 0.7332, 0.0784], ["O", "2a", 0.5131, 0.2302, 0.2815]], "relaxed_in": "r²SCAN+U (U = 3 eV on Cu)", "starting_structure": "a guess, made by putting other elements into another crystal's structure, with its cell estimated from like compounds, by learned potentials and a fit to DFT's volumes"}, "ground_state": {"method": "r²SCAN+U", "program": "our DFT code", "energy_above_hull_meV_per_atom": 0, "magnetic_order": "antiferromagnetic"}, "notes_on_the_results": {"notes": ["The remaining notes are on the crystal's structure and ground state.", "The electrons with a U may settle in several states, and this is the lowest that a search found in this cell.", "The ground state's band edges weren't searched for again with spin–orbit coupling, so its gap with that may be too wide."]}, "run_times": {"this_property": ["Our DFT code, r²SCAN+U single point with density of states (36 atoms, 75 k-points, 330-point k-mesh for the density of states, spin-polarised): 23 min on 16 vCPUs (Intel Xeon)."]}}